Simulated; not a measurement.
{"formula": "AgInS2", "space_group": "R-3m", "property": "point defect", "of": {"defect": "Co on In's site"}, "method": {"name": "r²SCAN supercell at one k-point, searched from several starting structures in PBEsol, corrected for its size, and set against HSE06's band edges", "program": "VASP 6.6.1, with our DFT code for the band edges and the permittivity, and pydefect 0.10.1 for the correction", "known_error": "Twenty-nine levels of Ti to Cu, nearly all in tetrahedral semiconductors, were 0.2 eV from measured ones on average, but both in gaps of over 3.5 eV were 0.8 too high; formation energies were 0.5 eV off for Schottky and Frenkel pairs, nearly all in halides, and a like calculation of neutral oxygen vacancies was 0.8 eV off."}, "notes": ["Charges from +2 to −2 were calculated, in a supercell of 48 atoms whose images lie 10.2 Å apart. There, at one mean-value k-point, away from Γ, VASP relaxed 20 defect structures with PBEsol, and then, with r²SCAN, the best at each charge that the defect held. A relaxation stops, often at its first step in the second functional, once it is predicted to gain under 4 meV more in the first or 8 meV in the second, and that gain is counted. One that runs out of steps may have up to 50 meV left. The size correction (after Kumagai and Oba) uses a static permittivity of 17 to 28 by axis. Across a direct gap of only 0.43 eV that permittivity may be too large, and so the correction too small.", "Where Co has a partly filled d or f shell, its levels are less sure, since r²SCAN misplaces such a shell.", "An electron that might trap itself beside it wasn't sought. Only the nearest neighbours are listed, so longer bonds may be left out.", "The remaining notes are on the crystal's structure and ground state.", "The measured crystal that matches it was made under high pressure, and may be only metastable at normal pressure.", "A real form can lie above another if it is made at high pressure or temperature. DFT can also misrank two forms, as r²SCAN puts rutile above anatase, and hcp Co above bcc.", "r²SCAN puts Cu's and Ag's filled d levels too high, so such a compound's gap is typically 0.6 to 1.1 eV too narrow, and can close."], "structure": {"cell": {"a": 3.787, "c": 19.266}, "sites": [["Ag", "3a", 0, 0, 0], ["In", "3b", 0, 0, 0.5], ["S", "6c", 0, 0, 0.2442]], "relaxed_in": "r²SCAN", "starting_structure": "a calculated one from the Materials Project"}, "values": {"host_band_gap_eV": 0.91, "stable_charges": [0], "transition_levels": [], "formation_energy_with_fermi_level_at_valence_band_top_eV": {"0": 0.97}, "formation_energy_with_fermi_level_in_mid_gap_eV": 0.97, "growth_for_these_energies": {"favours_the_defect": "most", "chemical_potentials_from_elements_at_0_K_eV": {"Co": -1.43, "In": -1.99}, "in_equilibrium_with": ["the phases into which the crystal would decompose, in its place", "solid AgCoS₂ from OQMD"]}}, "ground_state": {"method": "r²SCAN", "program": "our DFT code", "energy_above_hull_meV_per_atom": 44, "magnetic_order": "none"}, "notes_on_the_results": {"notes": ["Aligned by the mean electrostatic potential, HSE06's valence-band top lies 0.45 eV below r²SCAN's, and its conduction-band bottom 0.07 eV above r²SCAN's, whose gap is 0.38 eV with the supercell's settings. Unless it is said below, a deep level stays put while those edges move, so its depth changes by that edge's shift.", "The defect is neutral at every Fermi level, with no level in the gap.", "At a charge of 0, it has 6 S at 2.37 Å, where In had 6 S at 2.65 Å.", "These energies put the crystal 13 meV per atom above its competing phases of other formulas, which is within the functional's error, so it is taken as level with them, which narrows the chemical potentials' range or fixes them.", "The remaining notes are on the crystal's structure and ground state.", "The crystal lies 44 meV per atom above another structure of this formula, a measured one (COD 1509402) in space group I-42d."]}, "run_times": {"this_property": ["Our DFT code, r²SCAN single point (4 atoms, 108 k-points): 2 s on 4 vCPUs (AMD EPYC).", "Our DFT code, HSE06 single point with band energies (4 atoms, 196 k-points, bands at 2 k-points): 20 s on 16 vCPUs (AMD EPYC).", "Our DFT code, HSE06 single point (4 atoms, 196 k-points): 10 s on 16 vCPUs (AMD EPYC).", "Our DFT code, r²SCAN single point with band energies (4 atoms, 256 k-points, bands at 4 k-points): 3 s on 4 vCPUs (AMD EPYC).", "Our DFT code, r²SCAN DFPT Γ-point phonons, permittivity and Born charges with their ground state (4 atoms, 500 k-points, 2,916-point k-mesh for the density and further k-points of its own for the field's response): 32 s on 16 vCPUs (AMD EPYC).", "pydefect, finite-size charge corrections, 18 runs: 2 to 3 s each on 4 vCPUs, summing to 38 s.", "Its runs, timed or not, include those on the perfect crystal, and any on an element, but not those behind its hull of competing phases."]}}